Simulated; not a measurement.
{"formula": "Na2CoGeO4", "space_group": "Pmn2_1", "property": "band gap", "method": {"name": "HSE06, without phonons or spin–orbit coupling", "program": "dft", "known_error": "In our tests on 44 magnetic insulators of 3d metals, HSE06 missed the measured gap, mostly an edge of absorption, by 0.7 eV on average, and was usually too wide."}, "notes": ["Whether the gap is direct is judged in the zone of the magnetic cell, which is twice as large as the crystal's primitive cell and folds its bands.", "Excitations within a partly filled d shell can absorb light far below this gap.", "The remaining notes are on the crystal's structure and ground state.", "A real form can lie above another if it is made at high pressure or temperature. DFT can also misrank two forms, as r²SCAN puts rutile above anatase, and hcp Co above bcc.", "r²SCAN+U can choose the wrong magnetic order, or give one to a crystal that really has none."], "caution": "The crystal's structure or ground state is in some doubt; see the notes after the results.", "values": {"band_gap_eV": 3.2, "gap_type": "direct", "least_direct_gap_eV": 3.2, "sizes_of_the_largest_moments_within_atomic_spheres_μB": {"Co": 2.51}}, "measured": ["Measured on Na2CoGeO4 (phase not stated): ordered moment 3 μB (for Co, 1.2 K)."], "structure": {"cell": {"a": 6.395, "b": 6.217, "c": 5.347}, "sites": [["Na", "4b", 0.2466, 0.1638, 0], ["Co", "2a", 0, 0.353, 0.491], ["Ge", "2a", 0, 0.655, 0.9861], ["O", "2a", 0, 0.3991, 0.1241], ["O", "2a", 0, 0.6313, 0.6589], ["O", "4b", 0.2285, 0.8018, 0.0692]], "relaxed_in": "r²SCAN+U (U = 2.3 eV on Co)", "starting_structure": "a calculated one from the Materials Project"}, "ground_state": {"method": "r²SCAN+U", "program": "dft", "energy_above_hull_meV_per_atom": 28, "band_gap_eV": 2.27, "magnetic_order": "antiferromagnetic"}, "notes_on_the_results": {"notes": ["The remaining notes are on the crystal's structure and ground state.", "The crystal lies 28 meV per atom above another structure of this formula, a measured one (COD 1530341) in space group Pc."]}, "run_times": {"this_property": ["HSE06 single point (32 atoms, 16 k-points, spin-polarised): 48 s on 16 vCPUs (AMD EPYC)."]}}